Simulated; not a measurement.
{"formula": "BiGaO3", "space_group": "Pmc2_1", "property": "piezoelectric response", "method": {"name": "r²SCAN, from the Berry phases and stresses of strained cells, the Born charges and the vibrations at Γ, at 0 K", "program": "dft", "known_error": "In our tests of r²SCAN on three crystals like wurtzite, d₃₃ was 2 to 20% from the measured one, and a soft crystal's coefficients, or those whose electrons' and atoms' parts largely cancel, can be much further off."}, "notes": ["The coefficients are the independent ones of one domain, in Voigt's notation, with x along a and y in the plane of a and b. e is for a held strain, and d for a free crystal. Both change sign in the inverted crystal.", "The values leave out spin–orbit coupling.", "The remaining notes are on the crystal's structure and ground state.", "With spin–orbit coupling a gap in r²SCAN is usually too narrow, so it needn't be nearer the real one than the gap without."], "caution": "The crystal's structure or ground state is in some doubt; see the notes after the results.", "values": {"largest_longitudinal_e_C_per_m2": 4.63, "largest_longitudinal_d_pC_per_N": 34.6, "largest_shear_d_pC_per_N": 82.5, "size_of_hydrostatic_d_pC_per_N": 19.6, "largest_longitudinal_g_mV_m_per_N": 108, "largest_thickness_coupling_k2_percent": 22.2, "largest_shear_thickness_coupling_k2_percent": 28.6, "largest_clamped_film_e31f_C_per_m2": 3.64, "largest_harvesting_figure_GPa": null, "e_C_per_m2": {"e15": 4.93, "e24": 1.28, "e31": 0.74, "e32": 0.99, "e33": 2.37}, "d_pC_per_N": {"d15": 82.5, "d24": 26.3, "d31": -7.4, "d32": 4.3, "d33": 22.8}, "elastic_constants_GPa": {"C11": 226, "C12": 107, "C13": 86.3, "C22": 204, "C23": 40.0, "C33": 125, "C44": 48.6, "C55": 59.7, "C66": 84.6}}, "structure": {"cell": {"a": 3.641, "b": 5.855, "c": 6.032}, "sites": [["Bi", "2a", 0, 0.1735, 0], ["Ga", "2b", 0.5, 0.3084, 0.4327], ["O", "2a", 0, 0.2294, 0.3598], ["O", "2b", 0.5, 0.0381, 0.6175], ["O", "2b", 0.5, 0.4377, 0.1147]], "relaxed_in": "r²SCAN", "starting_structure": "a calculated one from the Alexandria database"}, "ground_state": {"method": "r²SCAN", "program": "dft", "energy_above_hull_meV_per_atom": 42, "magnetic_order": "none"}, "notes_on_the_results": {"notes": ["The longitudinal e is largest in size along (x, y, z) = (0.75, 0.00, 0.66), at +4.63 C/m². Of that, −0.31 comes from the electrons with the atoms held, and +4.94 from the atoms' shifts, to which the vibration at 67 cm⁻¹ (35% Bi, 34% O and 30% Ga, by kinetic energy) gives +4.02.", "A plate's most nearly longitudinal thickness vibration has a coupling k² of up to 22.2%, with the plate's normal along (x, y, z) = (0.13, 0.00, 0.99). Along it, the static permittivity with the cell held is 19.5, and the stiffness against stretching is 127 GPa. A shear thickness vibration's k² is up to 28.6%, with the normal along a. Its motion is along (x, y, z) = (0.00, 0.00, 1.00), with an e of 4.93 C/m² in size and a stiffness at zero field of 59.7 GPa. The static permittivity along that normal is 114.", "In a film that its substrate holds in the plane, the transverse coefficient e₃₁,f, which is the charge on its faces for a stretch in the plane, is up to 3.64 C/m² in size, with the film's normal along (x, y, z) = (0.70, 0.00, 0.72). With that normal, e₃₁,f is −3.64 C/m² for a stretch along (x, y, z) = (0.72, 0.00, −0.70), against −0.40 for one across that. Of the −3.64, +0.23 comes from the electrons with the atoms held, and −3.87 from the atoms' shifts, to which the vibration at 67 cm⁻¹ (35% Bi, 34% O and 30% Ga, by kinetic energy) gives −5.01. Its square over the permittivity is too unsure to count as a result, since a small error in the forces would change that by more than a quarter.", "In size, the largest longitudinal d is 34.6 pC/N, along (x, y, z) = (0.72, 0.00, 0.69). The largest voltage coefficient g of a plate with electrodes on its faces, which is d over the free crystal's permittivity, both along its normal, is 108 mV m/N, along c. The largest shear coefficient of any cut is 82.5 pC/N in size, with the field along a, and the shear in a plane that contains the field. The hydrostatic coefficient, which is the polarisation that an equal pressure on all sides gives, is 19.6 pC/N in size. For a field along the polar axis, in whichever sense gives the larger result, the least of the three principal strain coefficients is −7.4 pC/N.", "Those oversensitive figures came out as follows: e₃₁,f²/ε 20.5 GPa.", "The remaining notes are on the crystal's structure and ground state.", "Another structure of this formula, a measured one (COD 4002370) in space group Pcca, lies 26 meV per atom below the crystal.", "Without spin–orbit coupling, a wide gap in r²SCAN of an oxide of Bi is typically within about 10% of the measured edge of absorption."]}, "run_times": {"this_property": ["r²SCAN DFPT Γ-point phonons, permittivity and Born charges with their ground state (10 atoms, 72 k-points, further k-points of its own for the field's response): 18 s on 16 vCPUs (AMD EPYC).", "r²SCAN DFPT Γ-point phonons with their ground state (10 atoms, 300 k-points): 31 s on 16 vCPUs (AMD EPYC).", "r²SCAN single point with Berry-phase polarisation, 7 runs (10 atoms, 140 k-points): 9 to 20 s each on 4 vCPUs, summing to 1.9 min.", "Together these used 21 vCPU-minutes."]}}